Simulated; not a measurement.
{"material": "amorphous Ge₂₅Ga₁₉Se₄₆Te₁₀", "family": "infrared chalcogenide glasses", "design": {"base": "Se", "second": "Te", "second_percent": 10, "third": "Ge", "third_percent": 25, "fourth": "Ga", "fourth_percent": 19}, "nominal_atomic_percent": {"Ga": 19.0, "Ge": 25.0, "Se": 46.0, "Te": 10.0}, "method": "One cell of this glass, which learned potentials quenched from the melt and DFT then relaxed. One cell's values scatter about the glass's. The melts were cooled under a load, which was chosen to bring six trial glasses near their measured densities. So fast a quench leaves more disorder than a real glass has, and the composition may really crystallise or unmix. VASP then calculated the cells in r²SCAN+rVV10 at one k-point, without spin. A cell counts as relaxed if no force is over 0.15 eV/Å. A learned potential proposes how the ions follow a strain or a field, and directions in which it slides are pinned. That can leave one cell's modulus a fifth too high. The moduli are Voigt's averages, an upper bound. Neighbours are counted within 0.4 Å of the sum of their covalent radii but not across four-membered rings, and their means are over the atoms. The mean bond length averages each kind of bond's median. The formation energy is from the elements' crystals and molecules, whose runs had their own cutoff and k-meshes, with no correction. The electrons' responses are plain r²SCAN's. The spectrum is of independent electrons on a finer mesh, with the empty bands raised by HSE06's shift. Tauc's line is fitted where α is 100,000 to 400,000 per cm. The index is at 1550 nm, from that spectrum alone. The index leaves out the defects' absorption, below the Tauc gap or under 0.25 eV in r²SCAN. A nearly gapless cell's index can be a fifth from the others'.", "check_against_measurements": {"summary": "Against measurements on chalcogenide films and glasses, this method's mean error, and its root-mean-square error in a change, were: density 3% low and 4% (32 cases, and 1 with no value); Young's modulus 14% low and 20% (32 cases); index 7% high and 11% (18 cases); dielectric constant κ 4% high and 24% (8 cases, and 2 with no value); Tauc gap 22% low and 29% (27 cases). Over amorphous materials of all sorts, they were 1% high and 2% for 50 bond lengths, and 1% high and 13% for 53 coordination numbers. Between like materials the Tauc gap did no better than predicting no change. There were too few cases to judge dielectric constant κ. No formation energy or thermal conductivity was compared.", "properties": {"density": {"bar": "met", "least_change_taken_as_resolved": "10%"}, "Young's modulus": {"bar": "missed, with an error in a change of 20%, against a bar of 13% and 44% for predicting no change", "least_change_taken_as_resolved": "22%"}, "refractive index": {"bar": "missed, with an error in a change of 11%, against a bar of 3.5% and 22% for predicting no change", "least_change_taken_as_resolved": "13%"}, "mean bond length": {"bar": "missed, with an error in a change of 2.7% among films, against a bar of 2% and 22% for predicting no change", "least_change_taken_as_resolved": "4%"}, "mean coordination number": {"bar": "missed, with an error in a change of 13% (15% among films), against a bar of 10% and 69% for predicting no change", "least_change_taken_as_resolved": "17%"}}, "failed": {"Tauc gap, between like materials": "an error in a change of 29%, against a bar of 9% and 24% for predicting no change"}}, "atoms_in_the_cell": {"Ga": 20, "Ge": 26, "Se": 48, "Te": 10}, "density_g_per_cm3": 4.871, "youngs_modulus_gpa": 29.911, "mean_coordination": 3.0, "mean_bond_length_angstrom": 2.516, "formation_energy_ev_per_atom": -0.303, "bulk_modulus_gpa": 20.898, "shear_modulus_gpa": 11.856, "failures": [], "structure_from_the_learned_potential": {"cubic_cell_side_angstrom": 14.187, "positions_angstrom": {"Ga": [[5.472, 14.065, 2.009], [9.641, 5.453, 13.056], [6.456, 6.998, 8.812], [3.543, 12.456, 3.749], [12.666, 0.43, 14.134], [11.233, 1.754, 8.239], [0.192, 12.197, 2.3], [8.444, 0.761, 5.756], [12.08, 10.484, 10.845], [2.339, 0.384, 0.718], [7.73, 1.949, 12.997], [9.94, 0.61, 1.808], [7.853, 0.261, 9.414], [7.182, 3.121, 3.249], [6.372, 6.791, 12.61], [3.834, 9.463, 7.946], [8.267, 6.158, 5.295], [4.626, 9.429, 10.998], [8.599, 9.06, 10.698], [10.67, 4.109, 5.67]], "Ge": [[11.248, 7.673, 4.497], [11.275, 8.143, 13.442], [4.938, 0.577, 12.19], [0.653, 3.89, 14.006], [9.762, 7.013, 2.187], [12.799, 10.658, 5.058], [12.943, 11.111, 7.925], [5.705, 7.072, 3.103], [2.233, 11.924, 9.71], [2.274, 5.183, 1.239], [10.596, 12.47, 8.358], [12.12, 13.131, 4.783], [13.532, 5.128, 7.543], [4.43, 1.515, 8.344], [10.457, 11.097, 2.18], [12.554, 3.387, 12.882], [4.82, 7.16, 5.381], [13.39, 5.153, 3.546], [2.644, 8.783, 2.938], [0.39, 7.914, 9.418], [1.844, 7.768, 12.566], [2.686, 2.767, 6.983], [4.548, 4.449, 11.075], [2.453, 13.13, 7.378], [0.508, 2.804, 10.157], [3.36, 4.017, 4.712]], "Se": [[2.728, 6.226, 5.661], [7.833, 7.994, 3.794], [12.319, 3.609, 9.268], [6.57, 2.262, 9.065], [9.778, 13.801, 4.04], [6.706, 9.165, 12.282], [2.312, 2.252, 13.513], [13.374, 12.324, 10.025], [10.205, 7.289, 11.434], [0.44, 13.171, 0.093], [5.461, 2.808, 12.99], [3.298, 0.684, 2.948], [13.847, 14.159, 3.576], [9.209, 4.43, 3.691], [2.97, 9.929, 12.595], [4.33, 13.315, 14.026], [7.981, 8.726, 8.447], [12.831, 10.362, 2.423], [4.789, 11.209, 9.361], [1.122, 0.986, 7.208], [5.911, 12.228, 3.395], [12.198, 14.064, 7.023], [6.929, 5.436, 10.613], [4.141, 7.533, 9.4], [0.517, 4.793, 11.71], [12.973, 3.543, 5.559], [11.664, 6.005, 0.195], [10.524, 9.817, 5.312], [4.683, 13.843, 6.896], [2.091, 11.758, 5.482], [6.415, 1.675, 4.911], [10.32, 6.373, 6.534], [7.558, 1.385, 1.353], [1.667, 4.434, 8.438], [4.072, 6.127, 12.882], [6.314, 5.625, 6.667], [4.794, 8.576, 1.607], [1.329, 3.879, 3.236], [9.768, 11.116, 10.995], [12.291, 8.876, 8.971], [1.411, 9.753, 8.134], [9.331, 2.677, 7.071], [5.022, 9.416, 5.915], [2.408, 11.161, 2.004], [13.055, 1.187, 11.918], [10.288, 0.276, 9.934], [9.635, 9.2, 0.678], [7.711, 5.849, 0.159]], "Te": [[8.015, 12.828, 7.321], [11.786, 2.401, 1.506], [0.986, 7.549, 1.104], [13.818, 7.447, 4.986], [10.536, 12.962, 0.047], [7.287, 13.623, 11.899], [13.293, 9.628, 12.957], [3.012, 0.638, 10.455], [5.296, 4.623, 2.246], [9.704, 3.129, 11.894]]}}, "structure_relaxed_by_dft": {"cubic_cell_side_angstrom": 14.172, "positions_angstrom": {"Ga": [[5.512, 14.025, 1.979], [9.639, 5.373, 13.028], [6.416, 6.918, 8.796], [3.552, 12.424, 3.732], [12.648, 0.581, 14.084], [11.255, 1.786, 8.3], [0.175, 12.28, 2.291], [8.46, 0.814, 5.773], [12.027, 10.43, 10.771], [2.363, 0.469, 0.718], [7.754, 1.855, 12.995], [9.939, 0.68, 1.841], [7.922, 0.235, 9.419], [7.165, 3.179, 3.31], [6.333, 6.658, 12.61], [3.789, 9.386, 7.943], [8.265, 6.182, 5.276], [4.52, 9.257, 11.019], [8.519, 8.997, 10.702], [10.717, 4.139, 5.704]], "Ge": [[11.206, 7.724, 4.432], [11.2, 8.127, 13.428], [4.935, 0.543, 12.159], [0.661, 3.983, 14.066], [9.705, 6.994, 2.161], [12.8, 10.623, 5.021], [13.032, 11.008, 7.926], [5.618, 7.057, 3.067], [2.255, 11.867, 9.764], [2.31, 5.377, 1.202], [10.668, 12.468, 8.302], [12.147, 13.144, 4.828], [13.685, 5.252, 7.603], [4.503, 1.459, 8.325], [10.35, 11.147, 2.178], [12.689, 3.565, 12.667], [4.771, 7.119, 5.35], [13.355, 5.153, 3.505], [2.545, 8.786, 2.894], [0.374, 7.689, 9.496], [1.223, 8.052, 12.449], [2.75, 2.693, 6.95], [4.601, 4.352, 11.013], [2.514, 13.027, 7.434], [0.59, 2.846, 10.146], [3.384, 3.887, 4.599]], "Se": [[2.73, 6.096, 5.635], [7.773, 7.982, 3.725], [12.366, 3.698, 9.246], [6.616, 2.222, 9.104], [9.79, 13.825, 4.058], [6.625, 9.062, 12.292], [2.404, 2.379, 13.579], [13.357, 12.282, 10.024], [10.166, 7.243, 11.413], [0.429, 13.279, 0.109], [5.521, 2.756, 12.955], [3.363, 0.679, 2.962], [13.894, 0.025, 3.657], [9.246, 4.441, 3.702], [2.818, 9.894, 12.549], [4.312, 13.307, 14.014], [7.911, 8.681, 8.45], [12.76, 10.464, 2.403], [4.738, 11.098, 9.419], [1.185, 0.917, 7.399], [5.915, 12.16, 3.342], [12.26, 14.085, 7.063], [6.97, 5.367, 10.576], [4.075, 7.422, 9.368], [0.654, 4.85, 11.7], [13.053, 3.641, 5.591], [11.677, 5.998, 0.167], [10.48, 9.875, 5.28], [4.761, 13.708, 6.95], [2.124, 11.698, 5.496], [6.415, 1.693, 4.955], [10.315, 6.418, 6.52], [7.536, 1.398, 1.385], [1.759, 4.427, 8.413], [4.039, 6.058, 12.719], [6.307, 5.578, 6.608], [4.672, 8.528, 1.541], [1.306, 3.903, 3.117], [9.726, 11.033, 11.019], [12.293, 8.766, 8.978], [1.359, 9.574, 8.188], [9.366, 2.711, 7.098], [5.004, 9.369, 5.92], [2.352, 11.172, 1.976], [13.158, 1.25, 11.871], [10.338, 0.226, 9.962], [9.566, 9.201, 0.677], [7.738, 5.796, 0.189]], "Te": [[8.042, 12.846, 7.29], [11.738, 2.495, 1.49], [0.779, 7.622, 1.092], [13.784, 7.531, 4.921], [10.542, 13.026, 0.061], [7.271, 13.55, 11.893], [13.159, 9.787, 13.017], [2.996, 0.562, 10.42], [5.262, 4.605, 2.214], [9.671, 3.055, 11.858]]}}, "run_times": ["melt and quench on a learned NEP in LAMMPS, and an anneal on PET-MAD-S 1.6, 6 runs (96 to 104 atoms): 964 to 1,099 s each on 4 vCPUs (AMD EPYC).", "r²SCAN+rVV10 relaxation in VASP, 6 runs (96 to 104 atoms): 413 to 1,476 s each on 16 vCPUs (AMD EPYC, Intel Xeon).", "r²SCAN response to a field in VASP, 4 runs (96 to 104 atoms): 1,507 to 2,347 s each on 16 vCPUs (AMD EPYC, Intel Xeon).", "r²SCAN+rVV10 force constants in VASP, 4 runs (96 to 104 atoms): 477 to 585 s each on 16 vCPUs (AMD EPYC).", "r²SCAN+rVV10 elastic constants in VASP, 6 runs (96 to 104 atoms): 597 to 1,127 s each on 16 vCPUs (AMD EPYC).", "HSE06 levels in VASP, 4 runs (96 to 104 atoms): 190 to 247 s each on 16 vCPUs (AMD EPYC).", "r²SCAN optical spectrum in VASP, 4 runs (96 to 104 atoms): 285 to 758 s each on 16 vCPUs (AMD EPYC, Intel Xeon)."]}